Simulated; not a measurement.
{"formula": "Rb3Sr2UO6", "space_group": "C2/m", "property": "relaxed structure and formation energy", "method": {"name": "r²SCAN+U (U = 1 eV on uranium)", "program": "dft", "known_error": "On oxides and halides of Ce and uranium in our tests, it missed measured formation enthalpies by 0.04 eV per atom on average."}, "notes": ["A learned potential took the relaxation's first steps, and DFT finished it. No distortion of lower symmetry was looked for, except any that an order of spins or orbitals brings, so the crystal may be unstable against one.", "The values with spin–orbit coupling rest on a further run, with no atom moved and the spins started along c. All the others leave it out.", "The hull is built from a list of measured and predicted phases of these elements, in the same method. Most of those were relaxed by a learned potential and then loosely by DFT, which in a few left the potential's cell as it was.", "The energies of the metals with a U, and of O₂, F₂ and Cl₂, each have a shift that is fitted to measured formation enthalpies.", "A label such as Rb1 counts that element's sites, in the structure's order.", "The formation energy is relative to bcc Rb, fcc Sr (ferromagnetic in r²SCAN, unlike the real metal; the moments lower that metal by about 8 meV per Sr atom), uranium's fitted energy and O₂'s fitted energy.", "Our list of phases has no other structure of this formula, so none was compared.", "The moments on uranium are the spins alone, without the orbital moment, which opposes the spin and is usually as large or larger. The real moments on uranium, and their order, may be quite different, or they may vanish.", "Uranium has no stable isotope, so this crystal is radioactive.", "The formation energy isn't corrected for spin–orbit coupling.", "In our tests on UO₂, CeO₂ and CeF₃, the gap in r²SCAN+U was about 1 to 3 eV too narrow (against the measured gaps in Chen and Kaltsoyannis, J. Phys. Chem. C 126, 11426, 2022; Lukens et al., Chemical Science, 2023; and Itoh et al., Journal of Luminescence, 2009).", "With spin–orbit coupling a gap in r²SCAN+U is usually too narrow, so it needn't be nearer the real one than the gap without.", "r²SCAN+U can choose the wrong magnetic order, or give one to a crystal that really has none."], "caution": "Some of these results are doubtful; see the notes after them.", "values": {"formation_energy_eV_per_atom": -2.751, "energy_above_hull_meV_per_atom": 0, "band_gap_eV": 2.6, "gap_is_direct": false, "least_direct_gap_eV": 2.61, "density_g_per_cm3": 5.65, "volume_Å3_per_atom": 18.75, "magnetic_order": "ferromagnetic", "kind_of_order_is_decided_in_this_method": false, "net_moment_μB_per_formula_unit": 1.0, "band_gap_with_spin_orbit_eV": 2.39, "dimensions_of_bonding": 3, "is_polar": false, "nearest_neighbours_Å": {"U–O": 2.19, "Sr–O": 2.55, "Rb–O": 2.86}, "neighbours": {"Rb1": "6 O (4 at 2.86 and 2 at 3.14 Å)", "Rb2": "6 O (2 at 2.87, 2 at 2.88 and 2 at 3.12 Å)", "Sr": "6 O at 2.55 Å [SrO₆ octahedron, angles 72 to 100°]", "U": "6 O at 2.19 Å [UO₆ octahedron, angles 87 to 93°]", "O1": "1 U at 2.19 Å, 2 Sr at 2.55 Å and 3 Rb (2 at 2.88 and 1 at 3.14 Å)", "O2": "1 U at 2.19 Å, 2 Sr at 2.55 Å and 3 Rb (1 at 2.86, 1 at 2.87 and 1 at 3.12 Å)"}, "shortest_distances_of_other_pairs_Å": {"Rb–Rb": 3.62, "Sr–Sr": 3.65, "Sr–U": 3.65, "Rb–Sr": 3.86, "Rb–U": 3.87}, "lowest_mixture_of_other_formulas": [{"formula": "Rb3UO4", "space_group": "Cmmm", "share_of_atoms": 0.667, "formation_energy_eV_per_atom": -2.494, "structure_is_by_analogy": true}, {"formula": "SrO", "space_group": "Fm-3m", "share_of_atoms": 0.333, "formation_energy_eV_per_atom": -3.05, "structure_is_from": "the Materials Project"}], "energy_above_that_mixture_meV_per_atom": -72}, "structure": {"cell": {"a": 6.329, "b": 10.949, "c": 6.827, "beta": 107.98}, "sites": [["Rb", "2a", 0, 0, 0], ["Rb", "4g", 0, 0.3303, 0], ["Sr", "4h", 0, 0.1665, 0.5], ["U", "2d", 0, 0.5, 0.5], ["O", "4i", 0.2712, 0, 0.6842], ["O", "8j", 0.2065, 0.3546, 0.6827]], "relaxed_in": "r²SCAN+U (U = 1 eV on uranium)", "before_relaxation": {"source": "a calculated one from the Alexandria database", "space_group": "C2/m", "cell": {"a": 6.384, "b": 11.046, "c": 6.892, "beta": 107.99}, "sites": [["Rb", "2a", 0, 0, 0], ["Rb", "4g", 0, 0.332, 0], ["Sr", "4h", 0, 0.1666, 0.5], ["U", "2d", 0, 0.5, 0.5], ["O", "4i", 0.2721, 0, 0.6828], ["O", "8j", 0.2054, 0.3554, 0.6819]]}}, "notes_on_the_results": {"notes": ["The lowest orders that were compared lie within 1 meV per magnetic atom of each other, so in this method the crystal would order only below about 10 K, if at all, unless other pairs of spins couple more strongly.", "Through its 6 O, Sr shares edges with 3 Sr and 3 U. Through its 6 O, U shares edges with 6 Sr. That count leaves out Rb.", "The relaxed crystal is itself among the listed phases, one from Alexandria.", "The magnetic order is undecided, since the lowest states are too close to rank with confidence.", "The gap depends on the order: in r²SCAN+U and on the same k-points, another state, with opposed spins and no net moment, has a gap that is 0.07 eV wider.", "Occupations of the f shells' natural orbitals, out of 1 for each spin, with U = 1 eV on uranium: U, majority 1.00, 0.24, 0.22 × 2, 0.09, 0.08 × 2 and minority 0.18, 0.16 × 2, 0.09, 0.08 × 2, 0.00. These 5f orbitals are found without spin–orbit coupling, which would mix them, so the real states are combinations of them.", "The electrons with a U may settle in several states, and this is the lowest that a search found in this cell.", "The band gap is indirect, from Γ to the zone-boundary point k = (0, 0, 0.5). Both edges of the gap belong to the majority spin. The least direct gap within one spin lies at the zone-boundary point k = (0, 0, 0.5). Here k is in the reciprocal axes of the conventional cell."]}, "run_times": {"relaxation_and_ground_state": ["The learned potential PET-OMat, first guess at the structure, which DFT may not use (12 atoms): 8 s on 4 vCPUs (Intel Xeon).", "r²SCAN+U single point, 13 runs: from 8 s (12 atoms, 30 k-points, light settings) to 74 s (24 atoms, 16 k-points, spin-polarised, light settings) on 4 vCPUs (Intel Xeon), summing to 6.2 min.", "r²SCAN+U single point, 5 runs (spin-polarised): from 12 s (24 atoms, 18 k-points, light settings) to 40 s (24 atoms, 96 k-points) on 16 vCPUs (AMD EPYC), summing to 1.8 min.", "r²SCAN+U search for the lowest filling of the orbitals, 2 runs (12 atoms, 18 k-points, spin-polarised, light settings): 13 to 92 s each on 4 vCPUs (Intel Xeon).", "r²SCAN+U relaxation (12 atoms, 45 k-points, spin-polarised, 6 steps): 34 s on 16 vCPUs (AMD EPYC).", "r²SCAN+U single point with band energies, 2 runs (12 atoms, 192 k-points, spin-polarised): 23 s (bands at 97 k-points) and 30 s (bands at 22 k-points) on 16 vCPUs (AMD EPYC).", "r²SCAN+U single point with band energies (12 atoms, 30 k-points, bands at 14 k-points, spin-polarised): 30 s on 4 vCPUs (Intel Xeon).", "r²SCAN+U+SOC single point with band energies, 2 runs (12 atoms, 30 k-points): 49 s (bands at 14 k-points) and 2.5 min (with a search for the band edges over many further k-points) on 16 vCPUs (Intel Xeon).", "Together these used 2.3 vCPU-hours."]}}